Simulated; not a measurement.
{"title": "On bare Cr₂O₃(01-12), Al(CH₃)₃ converts the oxide: one Cr atom leaves with CH₃ ligands, and the rest of the reagent stays", "sort": "conversion", "process": "A model of a step in thermal atomic layer etching. Materials and reagents are varied systematically, so this pair needn't be a known or workable etch.", "surface": "bare Cr₂O₃(01-12). The reacting atom is one of the top Cr atoms, chosen for its low coordination. It starts with 5 O as neighbours.", "notation": "Each energy is that of its equation's right side less the left, so it's negative where energy is released. What isn't in square brackets is a gas.", "series": [{"series": "On oxides, Al(CH₃)₃ converts the oxide: a metal atom leaves with CH₃ ligands, and the rest of the reagent stays", "what_changes": "the surface", "here": "bare Cr₂O₃(01-12)"}, {"series": "On bare Cr₂O₃(01-12), a reagent converts the oxide: one Cr atom leaves with CH₃ ligands, and the rest of the reagent stays", "what_changes": "the reagent", "here": "Al(CH₃)₃"}, {"series": "On bare Cr₂O₃(01-12), M(CH₃)₃ converts the oxide: one Cr atom leaves with CH₃ ligands, and the rest of the reagent stays", "what_changes": "the central atom M", "here": "Al"}], "method": {"slab": "The slab was cut from the crystal, at r²SCAN+rVV10's lattice, as a stoichiometric and nonpolar one whose ending the learned potential PET-MAD chose. Both its sides were relaxed in r²SCAN+rVV10 before its lowest atoms were held. Its ions start in high spin, in an antiferromagnetic order. The searches for lower electronic states keep that order, and no Hubbard U is used. For this record DFT relaxed all but the 40 held atoms of the slab's 150 (Cr₆₀O₉₀), in a periodic cell of 11.22 by 11.79 Å at 86° (1.32 nm²) that is 30 Å high.", "dft": "Plane-wave PAW DFT in our DFT code, with a cutoff of 570 eV (around which the plane waves fade out), the Γ point alone, Gaussian smearing of 0.02 eV and a dipole correction. Each gas is one molecule in a box, at the same cutoff. Structures were converged on r²SCAN+rVV10's own forces, to 0.03 eV/Å unless a doubt says otherwise, by our optimiser, in which a learned potential only chooses the next point. Each energy is then a single point with a search for lower electronic states, magnetic ones included. The values in HSE06-D3(BJ), rev-vdW-DF2, RPBE and ωB97M-V are such single points on r²SCAN+rVV10's structures, and not those methods' own minima or saddles. RPBE has no dispersion term, so can put a state that dispersion binds, as it does a large adsorbed molecule, far too high.", "search": "Each changed surface was searched with the potential PET-MAD-S 1.6, learned from r²SCAN without spin, with D3(BJ) added, in 432 relaxations from random starts, short hot dynamics, ligands placed anew and hops of anions. That potential was shown Ga in place of Cr. The lowest forms were then annealed and ranked again by a second learned potential, for further starts. Only forms in which every ligand is whole and bonded to some metal atom or the new centre, and no other metal atom has moved by over 1.6 Å, were counted. Those counts include a deeper search, from new starts and with more moves of anions, for the surface with 1 Al in place of its Cr atom. Molecules' shapes and spins were searched with the learned potential OrbMol-v2. DFT relaxed the lowest one or few of each, and its own lowest is given. A lower form may exist."}, "known_errors": ["This sort of step hasn't been checked against measurements on surfaces.", "A search with twice the effort and another seed led DFT to a form of one of the changed surfaces over 0.1 eV lower in 11 of 46 repeated cases (by up to 1.33 eV). Those repeats were made without any deeper search. On halides, slabs with 1.5 to 2.1 times the atoms changed 12 cases' energies by 0.076 eV on average (2.1% of their mean size), and by at most 0.22. VASP, on the same structures and where it found the same total moments, changed 26 cases' energies by 0.035 eV on average (1.3% of their mean size), and by at most 0.18. A finer k-mesh changed 24 cases' energies by 0.007 eV on average (0.2% of their mean size), and by at most 0.08.", "With two or more ligands on the atom, one search alone can miss a far lower form. ", "Molecules and crystals passed our check of the changes between like cases, against measured or tabulated enthalpies, which include the vibrations that these energies lack. r²SCAN+rVV10's mean errors, with their shares of the enthalpies' mean size, were 0.17 eV (5%) for 19 sublimations of halides, 0.10 eV (9%) for 13 gaseous dimers and adducts, 0.31 eV (33%) for 9 gas reactions that each exchange two to four F for Cl (half of it from InF₃ alone) and 0.33 eV (35%) for 4 reactions that form gaseous acetylacetonates. In the first two groups its values mostly lie above the enthalpies. On r²SCAN+rVV10's structures the four shares were 4, 8, 50 and 52% in HSE06-D3(BJ); 11, 10, 39 and 46% in rev-vdW-DF2; 43, 42, 41 and 53% in RPBE; 4, 5, 35 and 24% in ωB97M-V.", "Energies are electronic ones, extrapolated to no smearing, with no zero-point, thermal or entropy terms and no spin–orbit coupling. They hold for this slab and coverage, and the slab's size wasn't varied for this case.", "These are differences between minima. No barrier was calculated, nor any decomposition of the ligands, and each gas is the one written molecule, though some would condense or form larger ones.", "A conversion counts from the free reagent and the bare surface, so it includes the binding of all that stays. The merely adsorbed reagent may lie far lower, so a negative value doesn't show that the oxide is etched."], "values": [{"quantity": "energy of the conversion", "definition": "[the starting surface] + Al(CH₃)₃ → [the surface with 1 Al in place of its Cr atom] + Cr(CH₃)₃", "eV": {"r²SCAN+rVV10": 0.41, "HSE06-D3(BJ)": 0.28, "rev-vdW-DF2": 0.4, "RPBE": 0.24, "ωB97M-V": 0.37}, "agreement": "The 4 methods with dispersion agree on the sign, and span 0.13 eV, or 32% of r²SCAN+rVV10's value. RPBE, without dispersion, has the same sign as r²SCAN+rVV10."}], "states": {"about": "All of these are r²SCAN+rVV10's, unless a key names another method. An atom's number is its place in the cell, and a bonded neighbour is any atom within about 1.3 times the sum of the covalent radii. Atoms' moments are Hirshfeld's. A slab's gap and edges are those of the whole thin slab at its k-points, surface states and underside included, so they aren't the material's own. Where a molecule has no bound empty level, its LUMO is a state of its box. The dipole is the whole cell's, and is positive where its positive end is on top. Numbers differ from state to state. Positions are those of the reacting atom, its ligands and their bonded neighbours, or of the atoms around a vacancy, with the vacuum along +z.", "each": [{"state": "the starting surface", "formula": "Cr₆₀O₉₀", "bonded_neighbours_Å": {"Cr60": "O133 1.88, O130 1.92, O131 1.94, O117 1.98, O127 2.04"}, "bonds_that_tie_it_to_the_surface_Å": {"Cr60": [1.88, 1.92, 1.94, 1.98, 2.04]}, "bader_charges_e": {"Cr60": 1.8}, "moments_muB": {"cell": 0.0, "Cr60": 2.66, "sizes on the other Cr": "2.56 to 2.66"}, "gap_eV": {"r²SCAN+rVV10": 1.7, "HSE06-D3(BJ)": 3.54}, "band_edges_from_the_vacuum_eV": {"r²SCAN+rVV10": {"highest_filled": -5.16, "lowest_empty": -3.45}, "HSE06-D3(BJ)": {"highest_filled": -6.39, "lowest_empty": -2.85}}, "dipole_e_Å": 0.0, "positions_Å": "Cr60 1.31 7.80 14.93; O117 2.99 8.68 14.37; O127 2.21 6.06 14.37; O130 0.54 7.76 13.18; O131 -0.12 6.57 15.38; O133 0.35 9.36 15.38"}, {"state": "Al(CH₃)₃", "formula": "AlC₃H₉", "bonded_neighbours_Å": {"Al1": "C2 1.95, C10 1.95, C6 1.95"}, "bader_charges_e": {"Al1": 2.35, "C10": -0.75}}, {"state": "the surface with 1 Al in place of its Cr atom", "formula": "AlCr₅₉O₉₀", "other_starts_relaxed_by_dft_lie_higher_by_eV": [3.31], "bonded_neighbours_Å": {"Al150": "O132 1.79, O129 1.86, O116 1.87, O130 1.87, O126 1.96"}, "bonds_that_tie_it_to_the_surface_Å": {"Al150": [1.79, 1.86, 1.87, 1.87, 1.96]}, "bader_charges_e": {"Al150": 2.57}, "moments_muB": {"cell": -3.0, "Al150": -0.03, "sizes on the other Cr": "2.56 to 2.66"}, "gap_eV": {"r²SCAN+rVV10": 1.67, "HSE06-D3(BJ)": 3.51}, "band_edges_from_the_vacuum_eV": {"r²SCAN+rVV10": {"highest_filled": -5.16, "lowest_empty": -3.49}, "HSE06-D3(BJ)": {"highest_filled": -6.4, "lowest_empty": -2.89}}, "dipole_e_Å": 0.0, "positions_Å": "O116 2.94 8.64 14.42; O126 2.20 6.14 14.42; O129 0.55 7.77 13.15; O130 -0.05 6.64 15.35; O132 0.43 9.32 15.33; Al150 1.30 7.84 14.85"}, {"state": "Cr(CH₃)₃", "formula": "CrC₃H₉", "bonded_neighbours_Å": {"Cr1": "C2 1.99, C10 1.99, C6 1.99"}, "bader_charges_e": {"Cr1": 1.24, "C2": -0.39, "C6": -0.39, "C10": -0.39}, "moments_muB": {"molecule": 3.0, "Cr1": 3.11}, "homo_lumo_gap_eV": {"r²SCAN+rVV10": 3.03, "HSE06-D3(BJ)": 4.58}, "positions_Å": "Cr1 8.47 8.10 8.44; C2 6.96 7.95 7.15; H3 7.14 8.52 6.24; H4 6.83 6.89 6.89; H5 6.04 8.31 7.63; C6 8.70 9.99 9.02; H7 9.52 10.04 9.75; H8 8.93 10.65 8.18; H9 7.78 10.33 9.50; C10 10.15 7.41 7.63; H11 10.95 7.45 8.38; H12 10.00 6.36 7.34; H13 10.45 7.98 6.75"}]}, "run_times": ["r²SCAN+rVV10 relaxation in our DFT code, with the learned potential PET-MAD choosing the steps, 3 runs (150 atoms): 341 to 1,813 s each on 16 vCPUs (AMD EPYC, Intel Xeon).", "r²SCAN+rVV10 single point in our DFT code, with a search for lower electronic states, 3 runs (150 atoms): 132 to 292 s each on 16 vCPUs (AMD EPYC, Intel Xeon, Intel Xeon 6975P-C).", "search for low forms with the learned potential PET-MAD and D3(BJ), 4 runs (150 to 152 atoms): 2,860 to 5,129 s each on 16 vCPUs (AMD EPYC, Intel Xeon).", "search for low forms with the learned potential PET-MAD and D3(BJ) (150 atoms): 2,952 s on 32 vCPUs (AMD EPYC).", "rev-vdW-DF2 single point in our DFT code, with a search for lower electronic states, 2 runs (150 atoms): 69 to 170 s each on 16 vCPUs (AMD EPYC, Intel Xeon 6975P-C).", "RPBE single point in our DFT code, with a search for lower electronic states, 2 runs (150 atoms): 64 to 164 s each on 16 vCPUs (AMD EPYC, Intel Xeon 6975P-C).", "HSE06-D3(BJ) single point in our DFT code, with a search for lower electronic states (150 atoms): 34 s on one H200.", "ωB97M-V single point in our DFT code, with a search for lower electronic states (150 atoms): 69 s on one H200.", "search for a molecule's low forms with the learned potential OrbMol-v2, 2 runs (13 atoms): 18 to 30 s each on 8 vCPUs (AMD EPYC, Intel Xeon).", "r²SCAN+rVV10 relaxation of a molecule in our DFT code, with the learned potential OrbMol-v2 choosing the steps, 2 runs (13 atoms): 20 to 103 s each on 16 vCPUs (AMD EPYC).", "r²SCAN+rVV10 single point of a molecule in our DFT code, with a search for lower electronic states (13 atoms): 50 s on 8 vCPUs (AMD EPYC).", "rev-vdW-DF2 single point of a molecule in our DFT code, with a search for lower electronic states (13 atoms): 33 s on 8 vCPUs (AMD EPYC).", "RPBE single point of a molecule in our DFT code, with a search for lower electronic states (13 atoms): 19 s on 8 vCPUs (AMD EPYC).", "HSE06-D3(BJ) single point of a molecule in our DFT code, with a search for lower electronic states (13 atoms): 41 s on 8 vCPUs (AMD EPYC).", "a run of our DFT code that needed more memory (13 atoms): 31 s on 8 vCPUs (AMD EPYC).", "ωB97M-V single point of a molecule in our DFT code, with a search for lower electronic states (13 atoms): 19 s on one H200.", "anneals by molecular dynamics, and relaxations with a learned potential, and not DFT (150 atoms): 128 s on one shared H100.", "HSE06-D3(BJ) single point in our DFT code, with a search for lower electronic states (150 atoms): 22 s on one H100.", "ωB97M-V single point in our DFT code, with a search for lower electronic states (150 atoms): 73 s on one H100.", "r²SCAN+rVV10 single point of a molecule in our DFT code, with a search for lower electronic states (13 atoms): 54 s on 16 vCPUs (AMD EPYC).", "rev-vdW-DF2 single point of a molecule in our DFT code, with a search for lower electronic states (13 atoms): 38 s on 16 vCPUs (Intel Xeon).", "RPBE single point of a molecule in our DFT code, with a search for lower electronic states (13 atoms): 16 s on 16 vCPUs (AMD EPYC).", "HSE06-D3(BJ) single point of a molecule in our DFT code, with a search for lower electronic states (13 atoms): 81 s on 16 vCPUs (Intel Xeon).", "ωB97M-V single point of a molecule in our DFT code, with a search for lower electronic states (13 atoms): 598 s on 16 vCPUs (Intel Xeon)."]}